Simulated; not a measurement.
{"formula": "Ba2InSbS5", "space_group": "Cmc2_1", "property": "Seebeck coefficient against doping and temperature", "of": {"carriers": "electrons"}, "method": {"name": "Boltzmann equation at a constant relaxation time, on r²SCAN's bands with spin–orbit coupling and without rVV10", "program": "The DFT code and BoltzTraP2 26.3.1", "known_error": "In our only tests with gaps over 1 eV in r²SCAN, on three oxides and TiCoSb, whose gaps reach 2.2 eV, it fell short of all 14 measured coefficients, typically by a third. Our checks add no k-points between the lines that a note describes, so a value can occasionally be off by several times what they show, above all where many bands cross near an edge, as in a supercell."}, "notes": ["Each mass is that of one parabolic band with as many electrons and the same conductivity or Seebeck coefficient.", "While one sign of carrier conducts, the coefficient depends on how the relaxation time changes with energy, and not on its length. The second set of values has scattering in proportion to the density of states, which in doped crystals missed measurements by more, nearly always falling short, and sometimes had the wrong sign.", "The highest power factor is sought among the dopings of 10¹⁷ to 10²¹ per cm³ that give the coefficient the carriers' own sign, and leave the Fermi level within 0.5 eV of the gap.", "Doping only moves the Fermi level in the static crystal's bands, which is crude at 10²¹ per cm³. Phonon drag and polarons are left out, and whether the crystal can be so doped or so heated isn't calculated.", "The remaining notes are on the crystal's structure and ground state.", "The gap in r²SCAN+rVV10 is typically 20 to 30% too narrow, by our tests."], "caution": "Some of these results are doubtful; see the notes after them.", "structure": {"cell": {"a": 4.148, "b": 18.252, "c": 12.728}, "sites": [["Ba", "4a", 0, 0.1127, 0], ["Ba", "4a", 0, 0.131, 0.3808], ["In", "4a", 0, 0.4413, 0.2404], ["Sb", "4a", 0, 0.2189, 0.6664], ["S", "4a", 0, 0.0419, 0.6339], ["S", "4a", 0, 0.2833, 0.0289], ["S", "4a", 0, 0.3131, 0.3197], ["S", "4a", 0, 0.3528, 0.6877], ["S", "4a", 0, 0.4959, 0.909]], "relaxed_in": "r²SCAN+rVV10", "starting_structure": "a calculated one from the Alexandria database"}, "values": {"net_doping_per_cm3": [1e+18, 1e+19, 1e+20, 1e+21], "seebeck_coefficient_microvolt_per_K": {"300 K": [-549, -353, -171, -37], "600 K": [-637, -439, -245, -71], "900 K": [-679, -481, -284, -96]}, "seebeck_coefficient_with_scattering_by_density_of_states_microvolt_per_K": {"300 K": [-438, -250, -113, -40], "600 K": [-581, -385, -206, -75], "900 K": [-650, -453, -263, -99]}, "seebeck_coefficient_by_axis_microvolt_per_K": {"a": {"300 K": [-562, -366, -180, -37], "600 K": [-646, -448, -252, -70], "900 K": [-683, -485, -288, -94]}, "b": {"300 K": [-499, -303, -120, -9], "600 K": [-574, -376, -180, -34], "900 K": [-614, -416, -220, -51]}, "c": {"300 K": [-494, -299, -119, -55], "600 K": [-579, -382, -190, -120], "900 K": [-648, -453, -263, -148]}}, "conductivity_over_relaxation_time_1e18_per_ohm_m_s": {"300 K": [0.045, 0.45, 4.2, 33], "600 K": [0.039, 0.39, 3.8, 33], "900 K": [0.036, 0.36, 3.6, 32]}, "conductivity_over_relaxation_time_by_axis_1e18_per_ohm_m_s": {"a": {"300 K": [0.11, 1.1, 11, 96], "600 K": [0.1, 1.0, 10, 93], "900 K": [0.099, 0.99, 9.8, 91]}, "b": {"300 K": [0.011, 0.1, 0.79, 1.6], "600 K": [0.0059, 0.058, 0.51, 1.8], "900 K": [0.0041, 0.04, 0.37, 1.8]}, "c": {"300 K": [0.016, 0.15, 1.1, 2.4], "600 K": [0.0086, 0.085, 0.73, 3.8], "900 K": [0.0065, 0.064, 0.59, 4.9]}}, "undoped_seebeck_coefficient_microvolt_per_K": {"900 K": -208}, "undoped_seebeck_coefficient_with_scattering_by_density_of_states_microvolt_per_K": {"900 K": -322}, "undoped_seebeck_coefficient_by_axis_microvolt_per_K": {"a": {"900 K": -436}, "b": {"900 K": 66}, "c": {"900 K": 652}}, "undoped_conductivity_over_relaxation_time_1e18_per_ohm_m_s": {"900 K": 0.0011}, "undoped_conductivity_over_relaxation_time_by_axis_1e18_per_ohm_m_s": {"a": {"900 K": 0.0025}, "b": {"900 K": 0.00015}, "c": {"900 K": 0.00062}}, "undoped_carriers_of_each_sign_per_cm3": {"900 K": 1.8e+16}, "fermi_level_above_the_conduction_band_bottom_eV": {"300 K": [-0.09, -0.03, 0.04, 0.22], "600 K": [-0.25, -0.13, 0.0, 0.22], "900 K": [-0.43, -0.24, -0.06, 0.22]}, "conductivity_mass_in_electron_masses": {"300 K": [0.62, 0.63, 0.67, 0.85], "600 K": [0.72, 0.72, 0.74, 0.85], "900 K": [0.77, 0.77, 0.79, 0.87]}, "seebeck_mass_in_electron_masses": {"300 K": [1.5, 1.6, 1.6, 1.2], "600 K": [1.5, 1.5, 1.5, 1.2], "900 K": [1.4, 1.4, 1.4, 1.1]}, "highest_power_factor_over_relaxation_time_1e10_W_per_m_K2_s": {"300 K": 13, "600 K": 27, "900 K": 39}, "doping_at_that_power_factor_per_cm3": {"300 K": 1e+20, "600 K": 3e+20, "900 K": 4e+20}, "seebeck_coefficient_at_that_power_factor_microvolt_per_K": {"300 K": -144, "600 K": -163, "900 K": -172}, "gap_of_these_bands_eV": 1.49}, "ground_state": {"method": "r²SCAN+rVV10", "program": "dft", "energy_above_hull_meV_per_atom": 10, "magnetic_order": "none"}, "notes_on_the_results": {"notes": ["The bands have a gap of 1.49 eV, against a gap of 1.50 eV without spin–orbit coupling.", "The sums count the calculated bands' states within 1.2 eV of the band edges, with BoltzTraP2's limit on the Fermi function's argument (fd._FD_XMAX) set to 60. For the second set, our script finds the mean squared velocity at each energy in bins of 0.005 meV, on up to eight randomly shifted k-meshes.", "BoltzTraP2 interpolated the bands from 963 k-points that symmetry leaves distinct, and misses further points near the edges by about 1 meV. The crystal's lattice planes lie up to 12.7 Å apart, so each k-point near a band edge was put on a line of 16 across the zone, at right angles to those planes. As a check, the sums were repeated with lines of half as many, and with a Fourier series that is smoother from one line to the next, each time with other random shifts. That changes the given tables of Seebeck coefficients and conductivities by 4% or less, with a coefficient's size taken as at least 86 μV/K and at most 500.", "The undoped values hang on the gap, and the coefficient above all on the assumption that electrons and holes have the same relaxation time. At 900 K they hold only for a perfect crystal, since a real one's defects can outnumber so few carriers. At 300 and 600 K so few carriers cross the gap that they aren't given.", "The values without an axis are for grains of all orientations side by side. It can conduct under 5% as well along b and along c as it does at best, so the coefficient there is of little use, and a few carriers of the other sign can set it."]}, "run_times": {"this_property": ["r²SCAN single point, 2 runs (18 atoms): 17 s (20 k-points) and 40 s (80 k-points) on 4 vCPUs (AMD EPYC).", "r²SCAN single point with band energies, 3 runs (18 atoms, 20 k-points): from 16 s (bands at 49 k-points) to 17 s (bands at 33 k-points) on 16 vCPUs (AMD EPYC), summing to 49 s.", "r²SCAN+SOC single point with band energies, 3 runs (18 atoms, 20 k-points): from 91 s (bands at 157 k-points) to 1.7 min (bands at 135 k-points) on 16 vCPUs, summing to 4.8 min.", "r²SCAN+SOC single point with band energies, 3 runs (18 atoms, 20 k-points): from 6.9 min (bands at 231 k-points) to 12 min (bands at 230 k-points) on 16 vCPUs (Intel Xeon), summing to 28 min.", "BoltzTraP2, band interpolation and Boltzmann transport, 3 runs (18 atoms, 22 bands): from 24 s to 33 s (both of those: 963 irreducible k-points) on 4 vCPUs (Intel Xeon), summing to 82 s.", "Together these used 9.1 vCPU-hours."]}}